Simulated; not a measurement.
{"title": "In in place of Ge, by its depth in Ge(001)-2×1", "sort": "surface segregation", "process": "epitaxy on Ge from the vapour, or its doping, pretreatment or contamination", "equation": "In (deep) + Ge (shallow) → In (shallow) + Ge (deep)", "surface": "Ge(001)-2×1: rows of dimers, four to a cell. It is clean.", "series": [{"series": "surface segregation, as the dopant changes (crystal: Ge; face: (001)-2×1; cover: none; in a cell of four dimers)", "what_changes": "the dopant", "here": "In"}, {"series": "surface segregation, as the crystal changes (dopant: In; face: (001)-2×1; cover: none)", "what_changes": "the crystal", "here": "Ge, in a cell of four dimers"}, {"series": "surface segregation, as the face changes (dopant: In; crystal: Ge; cover: none)", "what_changes": "the face", "here": "(001)-2×1, in a cell of four dimers"}, {"series": "surface segregation, as the cover changes (dopant: In; crystal: Ge; face: (001)-2×1; in a cell of four dimers)", "what_changes": "the cover", "here": "none"}, {"series": "surface segregation, as the strain changes (dopant: In; crystal: Ge; face: (001)-2×1; cover: none; in a cell of four dimers)", "what_changes": "the strain", "here": "none"}], "method": {"slab": "The slab has 14 atomic layers, and was built at the bulk's r²SCAN+rVV10 lattice constants. Its lowest two layers are held, as is the underside's ending of H. The top's reconstruction and cover were chosen, and weren't tested against others. The dopant was relaxed from the lattice's sites. No other form, such as an interstitial, was searched for. For this record DFT relaxed all but the 32 held atoms of the slab's 128 (InGe₁₁₁H₁₆), in a periodic cell of 11.31 by 11.31 Å at 90° (1.28 nm²) that is 32.5 Å high.", "dft": "Plane-wave PAW DFT in our DFT code, with a cutoff of 510 eV (around which the plane waves fade out), a 2×2 mesh of k-points shifted from Γ by 0.5 and 0.5 of a step, Gaussian smearing of 0.02 eV and a dipole correction. Structures were converged on r²SCAN+rVV10's own forces, to 0.03 eV/Å unless a doubt says otherwise, by our optimiser, in which a learned potential only chooses the next point. Each energy is then a single point with a search for lower electronic states, magnetic ones included. The values in HSE06-D3(BJ), rev-vdW-DF2 and RPBE are such single points on r²SCAN+rVV10's structures, and not those methods' own minima or saddles. RPBE has no dispersion term, so can put a state that dispersion binds, as it does a large adsorbed molecule, far too high.", "search": "Each slab was relaxed by DFT from the built lattice, with no search for rebuilt forms, so a lower form may exist. DFT also began from forms that like cases had found.", "warnings": "The optimiser's points go through the program's interface for dynamics, which can warn of a trajectory's energy whenever the search jumps to an unrelated structure. A real change of electronic state at a given structure shows against its single point, and is then listed as a doubt."}, "known_errors": ["This sort of step missed our check against measurements. Against 6 measured segregation enthalpies on Si(001) and Ge(001), r²SCAN+rVV10 was off by 0.29 eV on average (53% of their mean size), and too low in 4. On the same structures the error was 0.30 eV (53%) in HSE06-D3(BJ), 0.26 eV (47%) in rev-vdW-DF2, 0.28 eV (51%) in RPBE. Of 9 differences over 0.3 eV between those cases, r²SCAN+rVV10 had the right sign in 8, and was off by 0.39 eV (72%) on average. The references are all one laboratory's, from growth that may not have reached equilibrium, and no compound was checked.", "On our structures, mostly of non-metals, VASP's single points repeated 133 of r²SCAN+rVV10's barriers to 0.008 eV on average (1% of their mean size), and 159 reaction energies to 0.012 eV (1%). A finer k-mesh moved such values by under 0.01 eV on average (under 1%), and by 0.17 eV at most.", "Segregation energies can depend more on the k-mesh than that average, where the dopant gives a carrier. A dopant can also give its carrier to the surface's own states, and its energy then needn't have levelled off by the deep reference's layer.", "Energies are electronic ones, extrapolated to no smearing, with no zero-point, thermal or entropy terms and no spin–orbit coupling. They hold for this slab and coverage, and the slab's size wasn't varied for this case."], "doubts": ["Some of these results are doubtful; see the notes after them."], "values": [{"quantity": "segregation energy to the top atomic layer", "definition": "The neutral slab's energy with the In atom there, less that with it in the ninth atomic layer, so it's negative where the shallower site is favoured. There is one In atom to 128 Å² of the face, so neither state is the dilute bulk's. A state whose carrier was spread out was also relaxed from the structure and moments of one in which it's trapped.", "eV": {"r²SCAN+rVV10": -0.95, "HSE06-D3(BJ)": -0.97, "rev-vdW-DF2": -0.88, "RPBE": -0.96}, "agreement": "The slab's 3 methods with dispersion agree on the sign, and span 0.09 eV, or 9% of r²SCAN+rVV10's value. RPBE, without dispersion, has the same sign as r²SCAN+rVV10."}, {"quantity": "segregation energy to the second atomic layer", "definition": "As for the value before, at this site.", "eV": {"r²SCAN+rVV10": -0.33, "HSE06-D3(BJ)": -0.33, "rev-vdW-DF2": -0.32, "RPBE": -0.34}, "agreement": "The slab's 3 methods with dispersion agree on the sign, and span 0.01 eV, or 3% of r²SCAN+rVV10's value. RPBE, without dispersion, has the same sign as r²SCAN+rVV10."}, {"quantity": "segregation energy to the third atomic layer (between the dimer rows)", "definition": "As for the value before, at this site.", "eV": {"r²SCAN+rVV10": -0.38, "HSE06-D3(BJ)": -0.39, "rev-vdW-DF2": -0.33, "RPBE": -0.37}, "agreement": "The slab's 3 methods with dispersion agree on the sign, and span 0.06 eV, or 16% of r²SCAN+rVV10's value. RPBE, without dispersion, has the same sign as r²SCAN+rVV10."}, {"quantity": "segregation energy to the third atomic layer (under a dimer row)", "definition": "As for the value before, at this site.", "eV": {"r²SCAN+rVV10": -0.35, "HSE06-D3(BJ)": -0.25, "rev-vdW-DF2": -0.31, "RPBE": -0.32}, "agreement": "The slab's 3 methods with dispersion agree on the sign, and span 0.10 eV, or 29% of r²SCAN+rVV10's value. RPBE, without dispersion, has the same sign as r²SCAN+rVV10."}, {"quantity": "segregation energy to the fourth atomic layer (between the dimer rows)", "definition": "As for the value before, at this site.", "eV": {"r²SCAN+rVV10": -0.21, "HSE06-D3(BJ)": -0.22, "rev-vdW-DF2": -0.18, "RPBE": -0.2}, "agreement": "The slab's 3 methods with dispersion agree on the sign, and span 0.04 eV, or 19% of r²SCAN+rVV10's value. RPBE, without dispersion, has the same sign as r²SCAN+rVV10."}, {"quantity": "segregation energy to the fourth atomic layer (under a dimer row)", "definition": "As for the value before, at this site.", "eV": {"r²SCAN+rVV10": -0.24, "HSE06-D3(BJ)": -0.14, "rev-vdW-DF2": 0.05, "RPBE": 0.1}, "agreement": "The slab's 3 methods with dispersion disagree on the sign, and span 0.29 eV, or 121% of r²SCAN+rVV10's value. RPBE, without dispersion, has the opposite sign to r²SCAN+rVV10."}, {"quantity": "segregation energy to the sixth atomic layer", "definition": "As for the value before, at this site.", "eV": {"r²SCAN+rVV10": -0.04, "HSE06-D3(BJ)": -0.05, "rev-vdW-DF2": -0.05, "RPBE": -0.05}, "agreement": "The slab's 3 methods with dispersion agree on the sign, and span 0.01 eV. RPBE, without dispersion, has the same sign as r²SCAN+rVV10."}], "notes": ["In HSE06-D3(BJ) the total moment of 7 of the states doesn't fit the number of electrons, since levels are partly filled over the k-points. A state with a gap may lie lower in that method."], "states": {"about": "All of these are r²SCAN+rVV10's, unless a key names another method. An atom's number is its place in the cell, and a bonded neighbour is any atom within about 1.3 times the sum of the covalent radii, which at a saddle can be a mere contact. Bader's charges are left out where their basins were doubtful, and on a slab with covalent bonds between like atoms, where their signs can mislead. Löwdin's are on another scale, and are too positive by the electrons that their orbitals miss, as their mean shows. Atoms' moments are Hirshfeld's. A slab's gap and edges are those of the whole thin slab at its k-points, surface states and underside included, so they aren't the material's own. Those points omit Γ, so they can overstate even the slab's gap, and serve only to compare states. The dipole is the whole cell's, and is positive where its positive end is on top.", "each": [{"state": "In in the top atomic layer", "formula": "InGe₁₁₁H₁₆", "forms_relaxed_by_dft": 3, "bonded_neighbours_Å": {"In6": "Ge13 2.68, Ge12 2.68, Ge8 2.69"}, "loewdin_charges_e": {"In6": 0.28, "mean of all atoms": 0.03}, "gap_eV": {"r²SCAN+rVV10": 0.0, "HSE06-D3(BJ)": 0.0}, "dipole_e_Å": -0.11, "positions_Å": "In6 6.49 6.49 25.14; Ge8 8.34 8.34 25.78; Ge12 7.24 4.16 24.03; Ge13 4.17 7.23 24.03"}, {"state": "In in the second atomic layer", "formula": "InGe₁₁₁H₁₆", "forms_relaxed_by_dft": 6, "bonded_neighbours_Å": {"In12": "Ge20 2.60, Ge6 2.62, Ge4 2.66, Ge22 2.78"}, "loewdin_charges_e": {"In12": 0.11, "mean of all atoms": 0.03}, "gap_eV": {"r²SCAN+rVV10": 0.0, "HSE06-D3(BJ)": 0.0}, "dipole_e_Å": -0.21, "positions_Å": "Ge4 9.28 3.12 25.89; Ge6 6.49 6.35 24.92; In12 7.28 3.92 24.34; Ge20 5.64 2.74 22.69; Ge22 8.39 5.74 22.55"}, {"state": "In in the third atomic layer (between the dimer rows)", "formula": "InGe₁₁₁H₁₆", "forms_relaxed_by_dft": 3, "bonded_neighbours_Å": {"In20": "Ge9 2.59, Ge12 2.59, Ge26 2.63, Ge27 2.63"}, "loewdin_charges_e": {"In20": 0.09, "mean of all atoms": 0.03}, "gap_eV": {"r²SCAN+rVV10": 0.0, "HSE06-D3(BJ)": 0.0}, "dipole_e_Å": -0.2, "positions_Å": "Ge9 3.99 1.39 24.21; Ge12 7.32 4.26 24.21; In20 5.66 2.83 22.84; Ge26 7.07 1.37 21.18; Ge27 4.25 4.29 21.18"}, {"state": "In in the third atomic layer (under a dimer row)", "formula": "InGe₁₁₁H₁₆", "forms_relaxed_by_dft": 3, "bonded_neighbours_Å": {"In22": "Ge30 2.63, Ge28 2.63, Ge14 2.72, Ge12 2.72, Ge6 3.08, Ge5 3.08"}, "loewdin_charges_e": {"In22": 0.12, "mean of all atoms": 0.03}, "gap_eV": {"r²SCAN+rVV10": 0.0, "HSE06-D3(BJ)": 0.0}, "dipole_e_Å": -0.28, "positions_Å": "Ge5 10.61 5.09 24.87; Ge6 6.36 6.22 24.87; Ge12 7.06 4.02 24.35; Ge14 9.91 7.30 24.35; In22 8.49 5.66 22.72; Ge28 9.86 4.18 21.04; Ge30 7.11 7.14 21.04"}, {"state": "In in the fourth atomic layer (between the dimer rows)", "formula": "InGe₁₁₁H₁₆", "forms_relaxed_by_dft": 3, "bonded_neighbours_Å": {"In27": "Ge38 2.57, Ge35 2.58, Ge21 2.60, Ge20 2.60"}, "loewdin_charges_e": {"In27": 0.07, "mean of all atoms": 0.03}, "gap_eV": {"r²SCAN+rVV10": 0.0, "HSE06-D3(BJ)": 0.0}, "dipole_e_Å": -0.12, "positions_Å": "Ge20 5.72 2.77 22.84; Ge21 2.77 5.72 22.84; In27 4.28 4.27 21.28; Ge35 2.84 2.84 19.69; Ge38 5.69 5.69 19.68"}, {"state": "In in the fourth atomic layer (under a dimer row)", "formula": "InGe₁₁₁H₁₆", "forms_relaxed_by_dft": 4, "bonded_neighbours_Å": {"In30": "Ge38 2.61, Ge40 2.61, Ge24 2.79, Ge22 2.79"}, "loewdin_charges_e": {"In30": 0.19, "mean of all atoms": 0.03}, "moments_muB": {"cell": 1.0, "Ge1": 0.55}, "gap_eV": {"r²SCAN+rVV10": 0.67, "HSE06-D3(BJ)": 0.95}, "band_edges_from_the_vacuum_eV": {"r²SCAN+rVV10": {"highest_filled": -4.85, "lowest_empty": -4.18}, "HSE06-D3(BJ)": {"highest_filled": -4.94, "lowest_empty": -3.99}}, "dipole_e_Å": -0.09, "positions_Å": "Ge22 8.76 5.39 22.78; Ge24 5.39 8.76 22.78; In30 7.07 7.07 21.34; Ge38 5.59 5.59 19.78; Ge40 8.55 8.55 19.78"}, {"state": "In in the sixth atomic layer", "formula": "InGe₁₁₁H₁₆", "forms_relaxed_by_dft": 3, "bonded_neighbours_Å": {"In44": "Ge52 2.55, Ge54 2.56, Ge36 2.58, Ge38 2.58"}, "loewdin_charges_e": {"In44": 0.06, "mean of all atoms": 0.03}, "gap_eV": {"r²SCAN+rVV10": 0.0, "HSE06-D3(BJ)": 0.0}, "dipole_e_Å": -0.09, "positions_Å": "Ge36 8.48 2.69 19.84; Ge38 5.57 5.71 19.86; In44 7.05 4.23 18.34; Ge52 5.60 2.78 16.82; Ge54 8.54 5.72 16.90"}, {"state": "In in the ninth atomic layer", "formula": "InGe₁₁₁H₁₆", "forms_relaxed_by_dft": 3, "bonded_neighbours_Å": {"In70": "Ge59 2.55, Ge62 2.55, Ge77 2.57, Ge76 2.57"}, "loewdin_charges_e": {"In70": 0.05, "mean of all atoms": 0.03}, "gap_eV": {"r²SCAN+rVV10": 0.0, "HSE06-D3(BJ)": 0.0}, "dipole_e_Å": -0.05, "positions_Å": "Ge59 4.18 4.18 15.54; Ge62 7.13 7.13 15.59; In70 5.66 5.66 14.11; Ge76 7.13 4.19 12.59; Ge77 4.19 7.13 12.59"}]}, "notes_on_the_results": {"doubts": ["In the deep reference the dopant's carrier is spread out, while with the dopant in some shallower sites it's trapped on one other atom. Those values include that trapping, which a hybrid tends to favour.", "The slab is bonded otherwise in the state “In in the third atomic layer (under a dimer row)” than in “In in the ninth atomic layer” (Ge5–In22 and Ge6–In22 formed), so the energy between them includes that rebuilding.", "The slab is bonded otherwise in the state “In in the fourth atomic layer (under a dimer row)” than in “In in the ninth atomic layer” (Ge2–Ge24, Ge4–Ge22, Ge5–Ge22 and Ge7–Ge24 formed), so the energy between them includes that rebuilding."]}, "run_times": ["r²SCAN+rVV10 relaxation in our DFT code, with the learned potential PET-MAD choosing the steps, 29 runs (128 atoms): 337 to 2,133 s each on 32 vCPUs (AMD EPYC, AMD EPYC 9755, Intel Xeon).", "r²SCAN+rVV10 single point in our DFT code, with a search for lower electronic states, 28 runs (128 atoms): 186 to 1,497 s each on 32 vCPUs (AMD EPYC, AMD EPYC 9755, Intel Xeon).", "rev-vdW-DF2 single point in our DFT code, with a search for lower electronic states, 8 runs (128 atoms): 155 to 2,964 s each on 32 vCPUs (AMD EPYC, AMD EPYC 9755, Intel Xeon).", "RPBE single point in our DFT code, with a search for lower electronic states, 8 runs (128 atoms): 144 to 285 s each on 32 vCPUs (AMD EPYC, AMD EPYC 9755).", "HSE06-D3(BJ) single point in our DFT code, with a search for lower electronic states, 8 runs (128 atoms): 36 to 50 s each on one H100."]}